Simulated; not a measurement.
{"formula": "AgAuTeSe3", "space_group": "P2_1/m", "property": "Mössbauer parameters", "of": {"nucleus": "197Au"}, "method": {"name": "r²SCAN+rVV10", "program": "dft", "known_error": "Those of linear gold(I) were 11 to 38% too small, and those of square-planar gold(III) up to 1.9 mm/s off, most of all where the measured one is near zero."}, "notes": ["Spin–orbit coupling is left out, which can move the gradients at and beside Au and Te. In our tests it moved some heavy elements' by next to nothing, and Bi's in Bi₂Se₃ by over half.", "The remaining notes are on the crystal's structure and ground state.", "r²SCAN+rVV10 puts Cu's and Ag's filled d levels too high, so such a compound's gap is typically 0.6 to 1.1 eV too narrow, and can close."], "values": {"sites": {"Au": {"isomer_shift_mm_per_s": null, "quadrupole_splitting_mm_per_s": 2.29, "Vzz_1e21_V_per_m2": 21.6, "asymmetry": 0.04, "Vzz_axis": "at 88° to its shortest bond (to Se)"}}}, "structure": {"cell": {"a": 4.437, "b": 7.856, "c": 8.646, "beta": 96.69}, "sites": [["Ag", "2e", 0.4893, 0.25, 0.6482], ["Au", "2a", 0, 0, 0], ["Te", "2e", 0.3828, 0.25, 0.9502], ["Se", "2e", 0.3977, 0.25, 0.35], ["Se", "4f", 0.0628, 0.0102, 0.2923]], "relaxed_in": "r²SCAN+rVV10", "starting_structure": "a calculated one, made by putting other elements into a structure from the Materials Project or the Crystallography Open Database and relaxing it with the learned potential PET-OMat"}, "ground_state": {"method": "r²SCAN+rVV10", "program": "dft", "energy_above_hull_meV_per_atom": 36, "magnetic_order": "none"}, "notes_on_the_results": {"notes": ["The parameters are for atoms at rest. Velocities are for the γ ray of 77.3 keV. The splitting has the sign of eQVzz, for the ground level's tabulated quadrupole moment Q of +547 mb (Stone, IAEA, INDC(NDS)-0833, 2021).", "At Au the isomer shift comes out as +2.07 mm/s.", "By Löwdin's projections in the DFT code, Au's d orbitals hold 9.52 electrons, and dxy + dx²−y² − (dxz + dyz)/2 − dz² is −0.30, with z along the axis of Vzz. These counts move charge from anions to cations, so they compare only between sites with like neighbours, and to about 0.03 electron. A positive imbalance makes Vzz more positive, but uneven p orbitals, which aren't counted, often outweigh it.", "The isomer shift is against a source in Pt, from the density at the nucleus by a straight line that is fitted to the measured shifts of 12 sites. It misses those by nearly a fifth of their range, so the shift isn't given as a value."]}, "run_times": {"this_property": ["r²SCAN+rVV10 single point with electric field gradients (12 atoms, 686 k-points): 63 s on 16 vCPUs (Intel Xeon).", "r²SCAN+rVV10 single point with electric field gradients on a coarser k-mesh as a check (12 atoms, 300 k-points): 1.9 min on 4 vCPUs (Intel Xeon).", "r²SCAN+rVV10 single point (12 atoms, 300 k-points): 31 s on 16 vCPUs (AMD EPYC).", "Together these used 33 vCPU-minutes."]}}